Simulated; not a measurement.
{"formula": "Ni8RuS8", "space_group": "Fm-3m", "property": "band gap", "method": {"name": "HSE06, without phonons or spin–orbit coupling", "program": "dft", "known_error": "In our tests HSE06 left no gap in two magnets that are measured to have one of about 1 eV or more."}, "notes": ["The calculation keeps the crystal's symmetry, so it could miss a gap that needs orbitals or charges to order, or atoms to pair.", "An atomic sphere holds only a third to three quarters of a 4d or 5d ion's spin."], "caution": "Some of these results are doubtful; see the notes after them.", "structure": {"cell": {"a": 9.94}, "sites": [["Ni", "32f", 0.3737, 0.3737, 0.3737], ["Ru", "4a", 0, 0, 0], ["S", "8c", 0.25, 0.25, 0.25], ["S", "24e", 0.2401, 0, 0]], "relaxed_in": "r²SCAN", "starting_structure": "a guess, made by putting other elements into another crystal's structure, and relaxing or resizing it with learned potentials"}, "values": {"band_gap_eV": 0.0, "sizes_of_the_largest_moments_within_atomic_spheres_μB": {"Ni": 1.18, "S": 0.21, "Ru": 0.12}}, "ground_state": {"method": "r²SCAN", "program": "dft", "energy_above_hull_meV_per_atom": 0, "band_gap_eV": 0.0, "magnetic_order": "ferromagnetic", "kind_of_order_is_decided_in_this_method": false}, "notes_on_the_results": {"notes": ["It isn't counted as a half-metal in HSE06: the minority spin has a gap of 1.07 eV, but the Fermi level lies at or beyond its upper edge.", "The moments change markedly in HSE06: one on Ni is 1.18 μB, against 0.23 μB in r²SCAN.", "HSE06's run for the gap ends with other moments than the ground state's: the net moment per formula unit goes from 2.23 to 11.98 μB.", "The remaining notes are on the crystal's structure and ground state.", "The magnetic order is undecided, since the lowest states are too close to rank with confidence. DFT often gives a metal weak moments that the real one lacks, so this one's may not be real."]}, "run_times": {"this_property": ["HSE06 single point with band energies (17 atoms, 4×4×4 k-mesh, bands at 3 k-points, spin-polarised): 73 s on 16 vCPUs (AMD EPYC).", "PBEsol+U single point (17 atoms, 2×2×2 k-mesh, spin-polarised): 5 s on 4 vCPUs (AMD EPYC).", "HSE06 single point (17 atoms, 4×4×4 k-mesh, spin-polarised): 64 s on 16 vCPUs (AMD EPYC).", "Together these used 37 vCPU-minutes."]}}